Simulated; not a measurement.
{"formula": "CuCrO2", "space_group": "P6_3/mmc", "property": "lattice thermal conductivity", "of": {"temperature_K": 600}, "method": {"name": "the phonons' Boltzmann equation with three-phonon, four-phonon and isotope scattering but none by spins, and wave-like tunnelling between branches, on forces from r²SCAN+U", "program": "The DFT code, phono3py 4.13 and FourPhonon 1.3, with our own scripts for the force constants", "known_error": "In our test of r²SCAN near 300 K on 44 crystals that are bonded in three dimensions, it lay typically 13% above single crystals' measured values and 50% above polycrystals', and one in ten was off by a factor of 2. None of those was a metal or a magnet, or held hydrogen."}, "notes": ["The crystal is taken as perfectly ordered, and any mixing of its elements on one kind of site, as in a solid solution, would usually lower the conductivity, and greatly if their masses differ widely.", "The conductivity is a mean over directions, for the perfect lattice as it is at 0 K, whether or not that survives to this temperature.", "The force constants were fitted to the forces in 20 randomly displaced supercells, with Born charges found by perturbation theory with PBEsol+U, on the crystal as relaxed in that, with a U of 2.8 eV on Cr.", "The strongest bonds set the cubic forces' share, which says little of a loosely held atom.", "The carriers' medians are weighted by the heat that each mode carries, and that of the free path needn't be the product of the other two. These medians follow whichever modes still carry the heat, so more scattering can raise them.", "Branches are counted from the lowest at each wavevector.", "The phonons' mesh has 1,445 wavevectors, and a listed mode's share of the heat is that of all its equivalent wavevectors together. The modes nearest Γ also stand for the longer waves that the mesh misses, so their shares, and those of the lowest frequencies, depend on the mesh. The four-phonon rates are sampled at random, so the lifetime and share of a mode that is scattered mostly that way can be far off.", "Tunnelling between branches is in the conductivity, and is left out of the shares of the heat and of the medians.", "The grains' walls are taken to scatter every phonon. The values by axis within one grain have the bulk crystal's tunnelling.", "The heat capacity and the diffusivity too are the vibrations' alone.", "Wavevectors q are in the reciprocal axes of the conventional cell.", "The remaining notes are on the crystal's structure and ground state.", "In our tests on oxides, the gap in r²SCAN with a U missed measured ones by 0.5 eV on average, and was about as often too wide as too narrow.", "r²SCAN+U can choose the wrong magnetic order, or give one to a crystal that really has none."], "caution": "Some of these results are doubtful; see the notes after them.", "values": {"conductivity_W_per_m_K": 28, "conductivity_by_axis_W_per_m_K": {"a": 24, "b": 24, "c": 34}, "isotopically_pure_conductivity_W_per_m_K": 28, "conductivity_in_100_nm_grains_W_per_m_K": 16, "conductivity_by_axis_within_one_100_nm_grain_W_per_m_K": {"a": 14, "b": 14, "c": 19}, "frequency_below_which_heat_is_carried_in_100_nm_grains_cm-1": {"50%": 162, "90%": 304}, "percent_of_heat_by_the_lowest_three_branches_in_100_nm_grains": 20, "lattice_thermal_diffusivity_mm2_per_s": 7.9, "isochoric_heat_capacity_MJ_per_m3_K": 3.5, "heat_carriers": {"median_free_path_nm": 44, "median_speed_km_per_s": 3.8, "median_lifetime_ps": 9.5, "percent_of_heat_capacity_that_carries_half_the_heat": 1.6}, "frequency_below_which_heat_is_carried_cm-1": {"50%": 111, "90%": 264}, "percent_of_heat_by_frequency_cm-1": {"0 to 50": 26, "50 to 100": 22, "100 to 150": 14, "150 to 200": 17, "200 to 250": 9, "250 to 300": 5, "300 to 350": 3, "over 350": 3}, "percent_of_heat_by_branch": {"1": 17, "2": 18, "3": 6, "4": 3, "5": 20, "6": 7, "7 to 24": 28}, "modes_that_carry_the_most_heat": [{"branch": 2, "at": "q = (1/17, 0, 1/5)", "equivalent_wavevectors": 12, "frequency_cm-1": 39, "speed_km_per_s": 3.9, "lifetime_ps": 130, "percent_of_heat": 4.5}, {"branch": 2, "at": "q = (1/17, 0, 0)", "equivalent_wavevectors": 6, "frequency_cm-1": 29, "speed_km_per_s": 3.7, "lifetime_ps": 230, "percent_of_heat": 4.4}, {"branch": 1, "at": "q = (1/17, 0, 1/5)", "equivalent_wavevectors": 12, "frequency_cm-1": 33, "speed_km_per_s": 3.5, "lifetime_ps": 140, "percent_of_heat": 4.1}, {"branch": 5, "at": "q = (0, 0, 1/5)", "equivalent_wavevectors": 2, "frequency_cm-1": 55, "speed_km_per_s": 9.3, "lifetime_ps": 76, "percent_of_heat": 2.4}, {"branch": 2, "at": "q = (1/17, 1/17, 1/5)", "equivalent_wavevectors": 12, "frequency_cm-1": 51, "speed_km_per_s": 4.4, "lifetime_ps": 65, "percent_of_heat": 2.3}, {"branch": 1, "at": "q = (1/17, 0, 0)", "equivalent_wavevectors": 6, "frequency_cm-1": 18, "speed_km_per_s": 2.5, "lifetime_ps": 250, "percent_of_heat": 2.2}, {"branch": 3, "at": "q = (1/17, 0, 0)", "equivalent_wavevectors": 6, "frequency_cm-1": 45, "speed_km_per_s": 5.6, "lifetime_ps": 45, "percent_of_heat": 2.0}, {"branch": 3, "at": "q = (1/17, 0, 1/5)", "equivalent_wavevectors": 12, "frequency_cm-1": 64, "speed_km_per_s": 7.6, "lifetime_ps": 15, "percent_of_heat": 2.0}], "heat_capacity_weighted_anharmonic_linewidth_percent_of_frequency": 2.4, "that_linewidth_without_four_phonon_scattering_percent": 0.8, "cubic_forces_at_classical_thermal_displacements_percent_of_harmonic": 23, "four_phonon_percent_of_heat_carrying_phonons_scattering": 22, "tunnelling_percent_of_conductivity": 1}, "structure": {"cell": {"a": 2.972, "c": 11.398}, "sites": [["Cu", "2c", "1/3", "2/3", 0.25], ["Cr", "2a", 0, 0, 0], ["O", "4f", "1/3", "2/3", 0.0888]], "relaxed_in": "r²SCAN+U (U = 1 eV on Cr)", "starting_structure": "a measured one from the Crystallography Open Database"}, "ground_state": {"method": "r²SCAN+U", "program": "dft", "energy_above_hull_meV_per_atom": 0, "magnetic_order": "antiferromagnetic"}, "notes_on_the_results": {"notes": ["The forces are those of the antiferromagnetic state that was calculated, at 0 K. Its spins then have less symmetry than the crystal, so the fit averages the force constants over their domains, and misses the harmonic forces by 4.1%. Heat that the spins carry is left out, and so is their scattering of phonons. That scattering would lower the lattice's part, above all where the spins are disordered. In our test at 300 K, MnF₂, MnO and MnTe, and NiO and Fe₂O₃ with a U, came out at 0.7 to 1.4 times their measured conductivities, but Cr₂O₃ at 3.4 times.", "The conductivity would be 41% higher without four-phonon scattering, and 1% lower in the relaxation-time approximation.", "Our own correction for the longest sound waves, which phono3py's mesh samples poorly, gives 10% of the conductivity.", "By the fitted force constants, the lowest optical mode at Γ is 59 cm⁻¹, moving the atoms mostly perpendicular to c, with 64% of its kinetic energy on Cr and 36% on O; and the lowest mode of the waves that double the cell, at A, is 36 cm⁻¹, moving the atoms mostly perpendicular to c, with 43% of its kinetic energy on Cr, 32% on Cu and 26% on O. Under 40 cm⁻¹ the fit can be off by tens of cm⁻¹, and can hide a weak instability.", "A separate calculation of its harmonic spectrum, by frozen waves, found no imaginary mode at its own wavevectors.", "The remaining notes are on the crystal's structure and ground state.", "In its magnetic order, a distortion strains the crystal by up to 0.3% and shifts atoms by up to 0.02 Å, which is averaged out in the structure that is given."]}, "run_times": {"this_property": ["Drawing of randomly displaced supercells: 1 s on 4 vCPUs (AMD EPYC).", "r²SCAN+U single point, 24 runs (spin-polarised): from 22 s (96 atoms, 2 k-points) to 2.8 min (160 atoms, 6 k-points) on 16 vCPUs (AMD EPYC), summing to 28 min.", "PBEsol+U single point (32 atoms, 24 k-points, spin-polarised): 31 s on 4 vCPUs (AMD EPYC).", "PBEsol+U single point (32 atoms, 120 k-points, spin-polarised): 16 s on 16 vCPUs (AMD EPYC).", "PBEsol+U relaxation (32 atoms, 24 k-points, spin-polarised, 6 steps): 18 s on 16 vCPUs (AMD EPYC).", "PBEsol+U single point with band energies, 4 runs (32 atoms, 120 k-points, spin-polarised): from 30 s (bands at 10 k-points) to 52 s (bands at 72 k-points) on 16 vCPUs (AMD EPYC), summing to 2.6 min.", "PBEsol+U DFPT permittivity and Born charges with their ground state (32 atoms, 48 k-points, 192-point k-mesh for the field's response in a reduced basis, spin-polarised): 11 min on 16 vCPUs (AMD EPYC).", "phono3py and FourPhonon, phonon Boltzmann transport with three-phonon scattering and randomly sampled four-phonon processes, after a fit of force constants to given forces (8 atoms, 1,445 three-phonon q-points): 4.1 min on 16 vCPUs (AMD EPYC).", "Together these used 13 vCPU-hours."]}}